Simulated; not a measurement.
{"formula": "Co5IrTe12", "space_group": "C2/m", "property": "band gap", "method": {"name": "HSE06, without phonons or spin–orbit coupling, but for the values that name the coupling", "program": "dft", "known_error": "In our tests HSE06 closed several narrow gaps, of up to 0.3 eV, and an optical one of 0.75 eV. A zero can also be false where the real crystal has a lower symmetry."}, "notes": ["The calculation keeps the crystal's symmetry, so it could miss a gap that needs orbitals or charges to order, or atoms to pair."], "structure": {"cell": {"a": 6.486, "b": 11.212, "c": 11.79, "beta": 100.58}, "sites": [["Co", "2a", 0, 0, 0], ["Co", "4g", 0, 0.3324, 0], ["Co", "4h", 0, 0.1668, 0.5], ["Ir", "2d", 0, 0.5, 0.5], ["Te", "4i", 0.1145, 0, 0.3804], ["Te", "4i", 0.2951, 0, 0.8853], ["Te", "8j", 0.1333, 0.3272, 0.3803], ["Te", "8j", 0.2059, 0.1664, 0.1155]], "relaxed_in": "r²SCAN+rVV10", "starting_structure": "a calculated one from the Alexandria database"}, "values": {"band_gap_eV": 0.0, "band_gap_with_spin_orbit_eV": 0.0}, "ground_state": {"method": "r²SCAN+rVV10", "program": "dft", "energy_above_hull_meV_per_atom": 45, "band_gap_eV": 0.0, "band_gap_with_spin_orbit_eV": 0.0, "magnetic_order": "none"}, "notes_on_the_results": {"notes": ["When HSE06 is made self-consistent with spin–orbit coupling, there is still no gap."]}, "run_times": {"this_property": ["HSE06 single point with band energies (18 atoms, 45 k-points, bands at 11 k-points): 1.7 min on 32 vCPUs (Intel Xeon).", "HSE06 single point (18 atoms, 45 k-points): 52 s on 32 vCPUs (Intel Xeon).", "r²SCAN+SOC single point with band energies (18 atoms, 63 k-points, with a search for the band edges over many further k-points): 60 s on 16 vCPUs (AMD EPYC).", "HSE06+SOC single point with band energies (18 atoms, 45 k-points, bands at 4 k-points): 18 min on 8 vCPUs (AMD EPYC).", "r²SCAN single point (18 atoms, 24 k-points): 16 s on 4 vCPUs (Intel Xeon).", "r²SCAN single point (18 atoms, 252 k-points): 17 s on 16 vCPUs (AMD EPYC).", "r²SCAN single point with band energies (18 atoms, 147 k-points, bands at 159 k-points): 50 s on 16 vCPUs (Intel Xeon).", "Together these used 4.4 vCPU-hours."]}}